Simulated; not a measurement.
{"formula": "ZrCl", "space_group": "R-3m", "property": "Seebeck coefficient against doping and temperature", "of": {"carriers": "holes"}, "method": {"name": "Boltzmann equation at a constant relaxation time, on r²SCAN's bands with spin–orbit coupling and without rVV10", "program": "The DFT code and BoltzTraP2 26.3.1", "known_error": "In our tests on six undoped semimetals at 300 K, it had the wrong sign in four, and missed the measured coefficients by 9 to 177 μV/K. In later tests with the DFT code on ScAs and WSi₂, whose bands overlap by over 1 eV, it had the right signs, and missed their small coefficients by up to 7 μV/K. Our only test on a doped crystal whose bands overlap by over 0.1 eV in r²SCAN was Cu₃SbSe₄, which is really a semiconductor, and there it missed measured coefficients by up to 340 μV/K. Our checks add no k-points between the lines that a note describes, so a value can occasionally be off by several times what they show, above all where many bands cross near an edge, as in a supercell."}, "notes": ["Each mass is that of one parabolic band with as many holes and the same conductivity or Seebeck coefficient. Those are of the holes alone, and count the undoped crystal's own among them.", "While one sign of carrier conducts, the coefficient depends on how the relaxation time changes with energy, and not on its length. The second set of values has scattering in proportion to the density of states, which in doped crystals missed measurements by more, nearly always falling short, and sometimes had the wrong sign. Among undoped semimetals it had the measured sign in CoSi, NbP, NbAs, TaAs and ScAs, but on r²SCAN's bands not in Fe₂VAl.", "Doping only moves the Fermi level in the static crystal's bands, which is crude at 10²¹ per cm³. Phonon drag and polarons are left out, and whether the crystal can be so doped or so heated isn't calculated."], "caution": "Some of these results are doubtful; see the notes after them.", "structure": {"cell": {"a": 3.428, "c": 26.627}, "sites": [["Zr", "6c", 0, 0, 0.1222], ["Cl", "6c", 0, 0, 0.3904]], "relaxed_in": "r²SCAN+rVV10", "starting_structure": "a calculated one from the Materials Project"}, "values": {"net_doping_per_cm3": [1e+18, 1e+19, 1e+20, 1e+21], "seebeck_coefficient_microvolt_per_K": {"300 K": [-38, -38, -34, 16], "600 K": [-44, -43, -37, 24], "900 K": [-47, -46, -40, 20]}, "seebeck_coefficient_with_scattering_by_density_of_states_microvolt_per_K": {"300 K": [78, 79, 84, 9], "600 K": [77, 77, 76, 22], "900 K": [69, 69, 67, 32]}, "seebeck_coefficient_by_axis_microvolt_per_K": {"a": {"300 K": [-38, -37, -33, 16], "600 K": [-43, -43, -37, 24], "900 K": [-46, -46, -40, 21]}, "c": {"300 K": [-74, -75, -91, -96], "600 K": [-113, -114, -126, -331], "900 K": [-141, -142, -151, -287]}}, "conductivity_over_relaxation_time_1e18_per_ohm_m_s": {"300 K": [23, 23, 22, 28], "600 K": [26, 26, 25, 28], "900 K": [30, 30, 29, 30]}, "conductivity_over_relaxation_time_by_axis_1e18_per_ohm_m_s": {"a": {"300 K": [34, 34, 33, 42], "600 K": [39, 39, 38, 43], "900 K": [44, 44, 43, 45]}, "c": {"300 K": [0.67, 0.66, 0.59, 0.0052], "600 K": [0.45, 0.44, 0.4, 0.028], "900 K": [0.35, 0.35, 0.32, 0.066]}}, "undoped_seebeck_coefficient_microvolt_per_K": {"300 K": -38, "600 K": -44, "900 K": -47}, "undoped_seebeck_coefficient_with_scattering_by_density_of_states_microvolt_per_K": {"300 K": 78, "600 K": 77, "900 K": 69}, "undoped_seebeck_coefficient_by_axis_microvolt_per_K": {"a": {"300 K": -38, "600 K": -43, "900 K": -46}, "c": {"300 K": -74, "600 K": -112, "900 K": -141}}, "undoped_conductivity_over_relaxation_time_1e18_per_ohm_m_s": {"300 K": 23, "600 K": 26, "900 K": 30}, "undoped_conductivity_over_relaxation_time_by_axis_1e18_per_ohm_m_s": {"a": {"300 K": 34, "600 K": 39, "900 K": 44}, "c": {"300 K": 0.67, "600 K": 0.45, "900 K": 0.35}}, "undoped_carriers_of_each_sign_per_cm3": {"300 K": 4.1e+20, "600 K": 4.8e+20, "900 K": 5.8e+20}, "fermi_level_below_the_valence_band_top_eV": {"300 K": [0.15, 0.15, 0.16, 0.36], "600 K": [0.18, 0.18, 0.19, 0.36], "900 K": [0.21, 0.21, 0.22, 0.38]}, "conductivity_mass_in_electron_masses": {"300 K": [0.83, 0.83, 0.84, 1.0], "600 K": [0.88, 0.88, 0.88, 1.0], "900 K": [0.93, 0.93, 0.94, 1.1]}, "seebeck_mass_in_electron_masses": {"300 K": [0.76, 0.76, 0.74, 0.53], "600 K": [0.72, 0.71, 0.7, 0.54], "900 K": [0.66, 0.66, 0.65, 0.54]}, "highest_power_factor_over_relaxation_time_1e10_W_per_m_K2_s": {"300 K": 0.79, "600 K": 1.7, "900 K": 1.3}, "doping_at_that_power_factor_per_cm3": {"300 K": 8e+20, "600 K": 1e+21, "900 K": 1e+21}, "seebeck_coefficient_at_that_power_factor_microvolt_per_K": {"300 K": 18, "600 K": 24, "900 K": 20}, "overlap_of_these_bands_eV": 0.19}, "ground_state": {"method": "r²SCAN+rVV10", "program": "dft", "energy_above_hull_meV_per_atom": 0, "magnetic_order": "none"}, "notes_on_the_results": {"notes": ["The undoped crystal's own electrons and holes change the coefficient by 10 μV/K or more up to 10²⁰ per cm³ at 300 K, up to 10²⁰ at 600 K and up to 10²¹ at 900 K, and the second set's often at heavier doping and lower temperature too. Those values, of which some even have their sign reversed, hang on the overlap, and on giving electrons and holes the same relaxation time. r²SCAN can close a real gap. HSE06 gives these bands no gap.", "The bands have an overlap of 0.19 eV, against an overlap of 0.22 eV without spin–orbit coupling. A narrow gap or an overlap can change much with the method, and these results with it.", "Within 0.3 eV of their top, the valence bands have maxima at the zone-boundary point k = (0, 0, 1.5) (one valley). Here k is in the reciprocal axes of the conventional cell. Valleys with a barrier of under 15 meV between them count as one. Where two bands cross, the interpolation can make the crossing look like a valley.", "The sums count the calculated bands' states within 1.2 eV of the band edges, with BoltzTraP2's limit on the Fermi function's argument (fd._FD_XMAX) set to 60. For the second set, our script finds the mean squared velocity at each energy in bins of 0.005 meV, on up to eight randomly shifted k-meshes.", "BoltzTraP2 interpolated the bands from 1,757 k-points that symmetry leaves distinct, and misses further points near the edges by about 1 meV. The crystal's lattice planes lie up to 8.9 Å apart, so each k-point near a band edge was put on a line of 16 across the zone, at right angles to those planes. As a check, the sums were repeated with lines of half as many, and with a Fourier series that is smoother from one line to the next, and on a coarser mesh of the interpolated bands, each time with other random shifts. That changes the given tables of Seebeck coefficients and conductivities by 1% or less, with a coefficient's size taken as at least 86 μV/K and at most 500.", "If the real crystal has a gap, even HSE06 may leave it too narrow or closed, since the structure was relaxed without one, which can move the bonds that set it.", "The undoped values hang on the overlap, and the coefficient above all on the assumption that electrons and holes have the same relaxation time. At 300, 600 and 900 K the two sets disagree even in its sign, so the bands alone don't settle it.", "The values without an axis are for grains of all orientations side by side. It can conduct under 5% as well along c as it does at best, so the coefficient there is of little use, and a few carriers of the other sign can set it.", "The highest power factor is sought among the dopings of 10¹⁷ to 10²¹ per cm³ that give the coefficient the carriers' own sign, and leave the Fermi level within 0.5 eV of the overlap. At 600 and 900 K it is still rising at one of those limits. At 300, 600 and 900 K its coefficient is under 100 μV/K in size, so the carriers' own conduction of heat would leave a poor thermoelectric."]}, "run_times": {"this_property": ["r²SCAN single point, 2 runs (4 atoms): 3 s (98 k-points) and 20 s (2,700 k-points) on 4 vCPUs.", "r²SCAN single point with band energies, 2 runs (4 atoms, 578 k-points): 7 s (bands at 8 k-points) and 13 s (bands at 267 k-points) on 4 vCPUs (AMD EPYC).", "r²SCAN single point with band energies (4 atoms, 578 k-points, bands at 1,008 k-points): 9 s on 16 vCPUs (AMD EPYC).", "r²SCAN+SOC single point with band energies, 3 runs (4 atoms, 722 k-points): from 9 s (bands at 60 k-points) to 14 s (bands at 206 k-points) on 16 vCPUs (AMD EPYC), summing to 36 s.", "r²SCAN+SOC single point with band energies, 6 runs (4 atoms, 722 k-points): from 40 s to 1.9 min (both of those: bands at 214 k-points) on 4 vCPUs (Intel Xeon), summing to 8.4 min.", "BoltzTraP2, band interpolation and Boltzmann transport, 4 runs (4 atoms, 5 bands): from 18 s (889 irreducible k-points) to 44 s (1,757 irreducible k-points) on 4 vCPUs (AMD EPYC), summing to 2.0 min.", "BoltzTraP2, band interpolation and search for valleys (4 atoms, 5 bands, 482 irreducible k-points): 4 s on 4 vCPUs (AMD EPYC).", "Together these used 57 vCPU-minutes."]}}